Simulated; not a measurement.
{"formula": "K3PaU2As6", "space_group": "C2/m", "property": "refractive index and optical absorption", "method": {"name": "r²SCAN+rVV10 by independent particles, moved to HSE06's gap, without excitons, local fields, phonons or spin–orbit coupling", "program": "dft", "known_error": "We have no test on magnets, and in our tests on 54 other crystals with direct gaps over 1.2 eV, it missed the refractive index measured below the gap by 3% on average."}, "notes": ["Spin–orbit coupling, which is left out, splits a partly filled f shell, and may change the gap and this spectrum markedly.", "The onsets share the error of HSE06's gap. We have no test on such magnets, and in our tests on four magnetic dioxides of actinides HSE06 missed the measured gap by 0.3 eV on average.", "Coordinates of k are in the reciprocal axes of the conventional cell.", "The remaining notes are on the crystal's structure and ground state.", "Few compounds of Pa have been made, so a missing competing phase is likelier than usual.", "A partly filled 5f shell has several states in r²SCAN, and a calculation can end in one that is up to 0.1 eV per atom above the lowest, with another gap and another ranking of the magnetic orders.", "The ground state's moments on uranium are the spins alone, without the orbital moments that spin–orbit coupling brings. The real moments on uranium, and their order, may be quite different, or they may vanish.", "r²SCAN+rVV10 can choose the wrong magnetic order, or give one to a crystal that really has none."], "caution": "The crystal's structure or ground state is in some doubt; see the notes after the results.", "structure": {"cell": {"a": 7.357, "b": 12.743, "c": 7.897, "beta": 108.09}, "sites": [["K", "2a", 0, 0, 0], ["K", "4g", 0, 0.3334, 0], ["Pa", "2d", 0, 0.5, 0.5], ["U", "4h", 0, 0.1666, 0.5], ["As", "4i", 0.2283, 0, 0.6896], ["As", "8j", 0.2306, 0.3325, 0.6895]], "relaxed_in": "r²SCAN+rVV10", "starting_structure": "a calculated one from the Alexandria database"}, "values": {"refractive_index_at_long_wavelengths": 3.19, "electronic_permittivity": 10.2, "refractive_index_at_589_nm": 3.67, "refractive_index_at_589_nm_by_polarisation": {"nearly perpendicular to the ab plane": 2.96, "along b": 4.03, "at 4° from a": 4.08}, "birefringence_at_long_wavelengths": 0.854, "birefringence_at_589_nm": 1.124, "abbe_number": null, "onset_of_direct_absorption_at_1_per_μm_eV": 1.5, "onset_above_band_gap_eV": 0.37, "onset_of_direct_absorption_at_10_per_μm_eV": 1.62, "direct_absorption_at_589_nm_per_μm": 37, "efficiency_of_an_ideal_solar_cell_0.5_μm_thick_by_direct_absorption_percent": 22.7}, "ground_state": {"method": "r²SCAN+rVV10", "program": "dft", "energy_above_hull_meV_per_atom": 26, "magnetic_order": "antiferromagnetic"}, "notes_on_the_results": {"notes": ["Every transition is moved up by 0.56 eV, which makes the least direct gap 1.44 eV, as in HSE06. The band gap in HSE06 is 1.13 eV, and without phonons nothing is absorbed between the two.", "The transition across r²SCAN+rVV10's least direct gap, at the zone-boundary point k = (0.5, 0.5, −0.5), is weak: its Kane energy 2|p|²/m is 0.01 eV, as a mean over polarisations. The first transition at that point whose mean Kane energy is 1 eV or more lies 1.36 eV higher.", "The polarisations' onsets lie close together: their spread, from where one reaches 1 per μm to where all do, is 0.03 eV.", "Up to 8 eV, the mean ε₂, smoothed by 0.1 eV, has peaks of 9.7 at 2.1 eV, 13 at 2.9 eV, 5.7 at 4.8 eV and 7.5 at 6.2 eV.", "Light of 589 nm lies above the direct gap, so the index there is the real part of a complex one, which we haven't tested and which can change fast with the wavelength. The mean index doesn't rise from 656 nm to 486, where it is 3.73 and 3.62, so it has no Abbe number.", "Sunlight (AM1.5G) offers 43.3 mA/cm² above the band gap of 1.13 eV, of which a film 500 nm thick on a mirror, with no reflection at its front, absorbs 29.7 by direct transitions. With only the radiative loss of a perfect absorber with that gap, a film's efficiency would be 22.7%. With so indirect a gap a real film also absorbs with a phonon's help, as silicon does, and could be far more efficient.", "In a magnet one shift for all transitions is crude, and those within an ion's own shell, which colour many such crystals, are missing. With Pa and uranium, spin–orbit coupling could lower the edge by anything from almost nothing to about 1.2 eV, and no value from this spectrum is corrected for that. If p, d or f levels of Pa and uranium form a band edge, spin–orbit coupling mixes them, which can brighten a weak or forbidden transition, though not one that parity forbids. r²SCAN+rVV10 misplaces the f levels of Pa and uranium, so the transitions from or to them are unreliable.", "The remaining notes are on the crystal's structure and ground state.", "At its size, the gap in r²SCAN+rVV10 is typically 20 to 40% too narrow, by our tests, and can be under half the real one."]}, "run_times": {"this_property": ["HSE06 single point with band energies, 2 runs (12 atoms, 3×3×3 k-mesh, bands at 5 k-points, spin-polarised): 11 to 12 min each on 16 vCPUs (Intel Xeon).", "PBEsol+U single point, 2 runs (12 atoms, 8 k-points, spin-polarised): 58 s to 5.0 min each on 4 vCPUs (Intel Xeon).", "PBEsol+U search for the lowest filling of the orbitals (12 atoms, 8 k-points, spin-polarised, light settings): 67 s on 4 vCPUs (Intel Xeon).", "r²SCAN+rVV10 single point with independent-particle optics, 2 runs (12 atoms, 108 k-points, spin-polarised): 2.2 min (1 k-point for the optics, 56 empty bands) and 17 min (99 empty bands, k·p interpolation between the k-points) on 16 vCPUs (Intel Xeon).", "Together these used 12 vCPU-hours."]}}